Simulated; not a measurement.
{"formula": "Cr4RuIr", "space_group": "F-43m", "property": "Mössbauer parameters", "of": {"nucleus": "193Ir"}, "method": {"name": "r²SCAN", "program": "dft", "known_error": "In our tests its isomer shifts missed 7 measured ones by 0.12 mm/s on average, of a range of 2.5, but none was in an alloy."}, "notes": ["The parameters are for atoms at rest. They are calculated with harder PAW data than usual. Velocities are for the γ ray of 73 keV.", "The isomer shift is against Ir metal, from the density at the nucleus by a straight line that is fitted to the measured shifts of 7 sites. So few sites make the known error itself unsure, and five of them are complex ions, which we calculated in salts of our own choice.", "The values leave out spin–orbit coupling.", "The remaining notes are on the crystal's structure and ground state.", "r²SCAN puts the magnetic metals Cr, Fe and Co too low in energy beside many of their compounds, so one that has been made can seem unstable, most of all where that element is among its competing phases."], "structure": {"cell": {"a": 6.622}, "sites": [["Cr", "16e", 0.6253, 0.6253, 0.6253], ["Ru", "4a", 0, 0, 0], ["Ir", "4c", 0.25, 0.25, 0.25]], "relaxed_in": "r²SCAN", "starting_structure": "a calculated one from the Alexandria database"}, "values": {"sites": {"Ir": {"isomer_shift_mm_per_s": 0.65, "quadrupole_splitting_mm_per_s": 0}}}, "ground_state": {"method": "r²SCAN", "program": "dft", "energy_above_hull_meV_per_atom": 192, "magnetic_order": "none"}, "notes_on_the_results": {"notes": ["By Löwdin's projections, Ir's d orbitals hold 7.87 electrons. These counts move charge from anions to cations, so they compare only between sites with like neighbours, and to about 0.03 electron."]}, "run_times": {"this_property": ["r²SCAN single point with electric field gradients, 2 runs (6 atoms, 800 eV cutoff): 34 s (14×14×14 k-mesh) and 69 s (5,488 k-points) on 4 vCPUs (AMD EPYC).", "r²SCAN single point (6 atoms, 11×11×11 k-mesh): 12 s on 4 vCPUs (AMD EPYC).", "Together these used 7.7 vCPU-minutes."]}}